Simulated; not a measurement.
{"formula": "Be2SiO4", "space_group": "R-3", "property": "the elastic constants, and the bulk, shear and Young's moduli", "method": {"name": "small strains, starting from the crystal as relaxed in AM05", "program": "VASP 6.6.1", "run_in": "AM05", "as_run": ["VASP strained the relaxed crystal, in AM05."], "in_general": "The cell is strained slightly along each independent direction, its atoms are relaxed, and the elastic constants are read from the stresses, in the ground state's own method and magnetic order. The moduli are Hill's means for a dense polycrystal at 0 K. They say how a perfect crystal gives at first, and nothing of when it yields or breaks. Our DFT code, VASP or ABINIT gives the forces and stresses, and our own scripts fit the constants to them. Outside our DFT code they also relax the atoms, and they correct VASP's stress for its cutoff."}, "notes": ["VASP strained the relaxed crystal, in AM05."], "structure": {"cell": {"a": 12.52, "c": 8.27}, "sites": [["Be", "18f", 0.0159, 0.2101, 0.4156], ["Be", "18f", 0.0175, 0.2118, 0.0844], ["Si", "18f", 0.0161, 0.2117, 0.75], ["O", "18f", 0.0002, 0.6674, 0.5834], ["O", "18f", 0.0869, 0.2088, 0.5845], ["O", "18f", 0.088, 0.2094, 0.2497], ["O", "18f", 0.088, 0.21, 0.9155]], "relaxed_in": "AM05", "starting_structure": "a measured one from the Crystallography Open Database"}, "values": {"bulk_modulus_in_GPa": 178, "shear_modulus_in_GPa": 95, "Young's_modulus_in_GPa": 242}, "notes_on_the_results": {"notes": ["Elastic constants in GPa (atoms relaxed under strains of about 1%, x along a and y in the plane of a and b): C₁₁ = 309, C₁₂ = 132, C₁₃ = 86.4, C₃₃ = 374, C₄₄ = 83.0, C₁₄ = 0.2, C₁₅ = 0.0.", "A polycrystal, by Hill's mean: bulk modulus 178 GPa, shear modulus 94.9 GPa, Young's modulus 242 GPa, Poisson's ratio 0.27."]}, "run_times": {"this_calculation": ["The learned potential PET-OMat, finite-difference Hessian to precondition DFT's relaxation, 5 runs (42 atoms): 11 to 25 s each on 4 vCPUs (AMD EPYC), summing to 1.8 min.", "VASP, AM05 relaxation in a fixed cell for the elastic constants, 5 runs (42 atoms, 4×4×4 k-mesh): from 2.1 min (2 steps) to 12 min (3 steps) on 32 vCPUs, summing to 41 min.", "Together these used 22 vCPU-hours."]}}